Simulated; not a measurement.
{"formula": "LaFeGa6", "space_group": "P4/mmm", "property": "Bader charges", "method": {"name": "r²SCAN, with Bader's analysis of the density", "program": "our DFT code", "known_error": "In our tests on over 100 crystals, our DFT code's and VASP's mean charges of an element differed by 0.01 e in the median, and by about 0.3 e at most, in perchlorates, where our DFT code's match a calculation with all the electrons."}, "notes": ["Sites are numbered by element in the order of the structure's list, and are given only where an element's atoms differ by 0.05 e or more.", "A Bader charge is not an oxidation state: in a salt it's usually smaller, and in an alloy it also counts how the atoms share the space.", "Our own script averages the atoms' charges, and gives any maximum of the density on a bond between two like atoms of a non-metal or metalloid to those atoms.", "Electrons between the atoms, as in an electride, count as an atom's unless the density has a maximum there.", "The remaining notes are on the crystal's structure and ground state.", "r²SCAN puts the magnetic metals Cr, Fe and Co too low in energy beside many of their compounds, so one that has been made can seem unstable, most of all where that element is among its competing phases.", "r²SCAN can give a metal moments that are too large, or that the real one lacks, and can choose the wrong order."], "structure": {"cell": {"a": 4.32, "c": 7.935}, "sites": [["La", "1a", 0, 0, 0], ["Fe", "1b", 0, 0, 0.5], ["Ga", "2h", 0.5, 0.5, 0.1527], ["Ga", "4i", 0, 0.5, 0.3342]], "relaxed_in": "r²SCAN", "starting_structure": "a calculated one from the Open Quantum Materials Database"}, "values": {"mean_charges_e": {"La": 1.43, "Fe": -0.13, "Ga": -0.22}, "charges_of_unlike_sites_e": {"Ga1": -0.48, "Ga2": -0.08}, "mean_basin_volumes_Å3": {"La": 22.9, "Fe": 14.3, "Ga": 18.5}}, "ground_state": {"method": "r²SCAN", "program": "our DFT code", "energy_above_hull_meV_per_atom": 16, "magnetic_order": "antiferromagnetic"}, "run_times": {"this_property": ["Our DFT code, r²SCAN single point with Bader charges (16 atoms, 288 k-points, spin-polarised): 35 s on 16 vCPUs (AMD EPYC)."]}}